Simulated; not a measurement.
{"formula": "YOF", "space_group": "P2_1/c", "property": "effective masses", "method": {"name": "r²SCAN without spin–orbit coupling or phonons, as the bare bands' conductivity masses, averaged over each edge's carriers at 300 K", "program": "The DFT code and BoltzTraP2 26.3.1", "known_error": "In our tests against HSE06 with spin–orbit coupling, r²SCAN's mean masses were 8% off for the electrons of 12 semiconductors and 13% off for the holes of nine, which were mostly too light."}, "notes": ["A carrier's mass is the harmonic mean over directions.", "The distance to the next band is the least at one k-point, among the states within 0.1 eV of the edge.", "Values are capped at 50 mₑ. A heavier mass is only rough, and the interpolation's noise can make it far too light.", "Coordinates of k are in the reciprocal axes of the conventional cell.", "The remaining notes are on the crystal's structure and ground state.", "The gap in r²SCAN is typically 20 to 30% too narrow, by our tests."], "values": {"electron_mass_mₑ": 0.56, "electron_masses_by_direction_mₑ": {"at 25° from a": 0.53, "along b": 0.53, "at 25° from the normal to the ab plane": 0.63}, "electron_density_of_states_mass_mₑ": 0.55, "effective_density_of_conduction_states_at_300_K_per_cm3": 1e+19, "conduction_bottom_at": "Γ", "distance_to_the_next_conduction_band_eV": 0.43, "hole_mass_mₑ": 2.0, "hole_masses_by_direction_mₑ": {"along b": 1.1, "along c": 1.7, "normal to the bc plane": "over 50"}, "hole_density_of_states_mass_mₑ": 8.6, "effective_density_of_valence_states_at_300_K_per_cm3": 6.3e+20, "valence_top_at": "zone-boundary point k = (0, 0, 0.5)", "distance_to_the_next_valence_band_eV": 0.0}, "structure": {"cell": {"a": 5.607, "b": 5.502, "c": 5.596, "beta": 99.7}, "sites": [["Y", "4e", 0.1953, 0.0245, 0.2863], ["O", "4e", 0.036, 0.7478, 0.51], ["F", "4e", 0.4468, 0.1868, 0.6422]], "relaxed_in": "r²SCAN", "starting_structure": "a calculated one from the Alexandria database"}, "ground_state": {"method": "r²SCAN", "program": "dft", "energy_above_hull_meV_per_atom": 6, "magnetic_order": "none"}, "notes_on_the_results": {"notes": ["Holes, whose edge lies at the zone-boundary point k = (0, 0, 0.5): 1.12 mₑ along b, 1.73 along c and 130 normal to the bc plane, with a harmonic mean of 2.03. Their density-of-states mass, with all bands and valleys, is 8.61 mₑ. Two bands meet at the edge.", "The remaining notes are on the crystal's structure and ground state.", "The crystal lies 6 meV per atom above another structure of this formula, a measured one (COD 2106385) in space group R-3m."]}, "run_times": {"this_property": ["r²SCAN single point with band energies, 5 runs (12 atoms, 60 k-points): from 7 s (bands at 96 k-points) to 13 s (bands at 320 k-points) on 16 vCPUs (AMD EPYC), summing to 42 s.", "r²SCAN single point with band energies (12 atoms, 60 k-points, bands at 1 k-point): 8 s on 4 vCPUs (AMD EPYC).", "BoltzTraP2, band interpolation and Boltzmann transport (12 atoms, 6 bands, 611 irreducible k-points): 7 s on 4 vCPUs (AMD EPYC).", "Together these used 12 vCPU-minutes."]}}